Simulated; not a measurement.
{"formula": "Ca0.5Sr0.5Ni4O8", "space_group": "R-3m", "property": "random alloy", "of": {"alloy": "Ca1-xSrxNi4O8", "x": 0.5}, "method": {"name": "r²SCAN+U (U = 2.4 eV on Ni) on a special quasirandom cell of 130 atoms, at 0 K and without the entropy of mixing; the gap is HSE06's without spin–orbit coupling, from that cell's highest filled level to its lowest empty one", "program": "The DFT code, and icet 4.0 for the arrangement", "known_error": "We have no test on such alloys, and in our tests on seven alloys with a gap and no moments, whose interaction parameters were between 0 and 0.25 eV, those lay 0.03 eV from measured or fitted values on average, usually above."}, "notes": ["In our tests two codes' mixing energies differed by up to 1.3 meV per atom, which here would be 0.07 eV in the interaction parameter.", "r²SCAN+U can choose the wrong magnetic order for an end member, or give one to a crystal that really has none.", "The cell has only 10 shared sites, so it is a rough stand-in for a random alloy.", "The distances are means over each shared site's 6 nearest atoms.", "Our list of phases has no other structure of this formula, so none was compared."], "structure": {"cell": {"a": 5.664, "c": 17.343}, "sites": [[{"Ca": 0.5, "Sr": 0.5}, "3a", 0, 0, 0], ["Ni", "3b", 0, 0, 0.5], ["Ni", "9d", 0.5, 0, 0.5], ["O", "6c", 0, 0, 0.2215], ["O", "18h", 0.156, 0.844, 0.1095]], "relaxed_in": "r²SCAN+U", "starting_structure": "one between the relaxed CaNi4O8 and SrNi4O8, both begun in the structure of CaNi4O8, which is a calculated one from the Materials Project"}, "values": {"band_gap_eV": null, "mixing_energy_meV_per_atom": 2.5, "interaction_parameter_eV_per_shared_site": 0.13, "formation_energy_eV_per_atom": -1.259, "net_spin_moment_μB_per_atom": 0.0, "mean_sizes_of_spin_moments_in_atomic_spheres_μB": {"Ni": 0.43}, "density_g_per_cm3": 4.41, "volume_Å3_per_atom": 12.35, "volume_above_vegards_law_percent": 0.0, "mean_nearest_neighbour_distances_Å": {"Ca–O": 2.39, "Sr–O": 2.49}}, "ground_state": {"method": "r²SCAN+U", "program": "dft", "energy_above_hull_meV_per_atom": 25}, "notes_on_the_results": {"notes": ["Its gap in HSE06 has no value. For this cell, the quick way to the hybrid's levels needs more memory than its run had here, and the other way might outlast the hours that it's given.", "Among measured and predicted phases the hull is of NiO (Fm-3m), SrNiO3 (Pnma), O and CaO2 (C2/c), and lies 22 meV per atom below the end members in this structure, from which the mixing energy is taken.", "The cell's spins were started in the antiferromagnetic order that was found for SrNi4O8. No other start was tried, so a lower state may exist, and a real alloy's spins may be disordered. The mixing energy is taken from each end member's own lowest state, which for CaNi4O8 is antiferromagnetic.", "The structure is the supercell's average, in CaNi4O8's symmetry, and the atoms lie up to 0.16 Å from its sites. A learned potential took the relaxation's first steps, and DFT finished it.", "The formation energy is relative to fcc Ca, fcc Sr (ferromagnetic in r²SCAN+U, unlike the real metal; the moments lower it by about 8 meV per atom), Ni's fitted energy and O₂'s fitted energy."]}, "run_times": {"this_property": ["r²SCAN+U single point, 26 runs: from 6 s (13 atoms, 5×5×5 k-mesh, light settings) to 2.2 min (13 atoms, 4×4×4 k-mesh, spin-polarised) on 4 vCPUs (Intel Xeon), summing to 18 min.", "r²SCAN+U single point, 8 runs (spin-polarised): from 17 s (13 atoms, 400 k-points) to 3.9 min (26 atoms, 200 k-points) on 16 vCPUs (Intel Xeon), summing to 8.5 min.", "r²SCAN+U single point (130 atoms, 36 k-points, spin-polarised): 19 min on 32 vCPUs (AMD EPYC).", "r²SCAN+U search for the lowest filling of the orbitals, 4 runs (13 atoms, 16 k-points, spin-polarised, light settings): 15 to 21 s each on 4 vCPUs (Intel Xeon), summing to 71 s.", "r²SCAN+U relaxation, 2 runs (13 atoms, spin-polarised, 5 steps): 30 s (100 k-points) and 37 s (5×5×5 k-mesh) on 16 vCPUs (Intel Xeon).", "r²SCAN+U relaxation (130 atoms, 18 k-points, spin-polarised, 5 steps): 72 min on 32 vCPUs (AMD EPYC).", "r²SCAN+U single point with band energies, 6 runs (26 atoms, 200 k-points, spin-polarised): from 72 s (bands at 20 k-points) to 5.1 min (bands at 148 k-points) on 16 vCPUs (Intel Xeon), summing to 17 min.", "r²SCAN+U single point with band energies, 2 runs (130 atoms, 36 k-points, spin-polarised): 37 min (bands at 23 k-points) and 2.5 h (bands at 70 k-points) on 32 vCPUs (AMD EPYC).", "The learned potential PET-OMat, first guess at the structure, which DFT may not use (13 atoms): 9 s on 4 vCPUs (AMD EPYC).", "The learned potential PET-OMat, relaxations of the shaken end members, with the choice of their supercell (130 atoms): 85 s on 4 vCPUs (AMD EPYC).", "icet and the learned potential PET-OMat, search for a special quasirandom structure, and its relaxation to start DFT from (130 atoms): 50 s on 4 vCPUs (AMD EPYC).", "The DFT code, check of an input that wasn't run, unfinished: 14 s on 32 vCPUs (AMD EPYC).", "Together these used 155 vCPU-hours.", "Its runs, timed or not, include those on its pure end members."]}}